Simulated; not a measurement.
{"material": "amorphous Al₁O₀.₃₃N₀.₇₈ on monolayer MoSe₂", "family": "amorphous insulators on monolayer channels", "design": {"channel": "MoSe2", "host": "Al", "guest": null, "share": 0.1, "nitrogen": 0.7}, "what": "one periodic stack of amorphous Al₁O₀.₃₃N₀.₇₈ and monolayer MoSe₂, with two interfaces", "formula": "Al78Mo12H8N62O28Se24", "method": "A stack is periodic, with one perfect trigonal prismatic sheet of 12 formula units between the two faces of a film of the insulator. The film was melted and quenched alone by the learned potential PET-MAD, with every mass set to 25 u, and four hydrogens on each face, which extra anions balance (two H₂O in an oxide). Restraints kept it within 21 Å, the anions apart, and each hydrogen on an anion near its face. That potential, with D3's dispersion, laid the sheet on the film and set the stack's height. Then r²SCAN+rVV10 relaxed its atoms for up to about eight steps at Γ, and r²SCAN at one other k-point lined up the sheet and the film's middle by the potentials at their atoms. The insulator's edges are medians over 6 cells of the glass alone, which PET-MAD quenched and r²SCAN relaxed. They are from PBE0 with 1/ε∞ of exact exchange, in one snapshot of PET-MAD's zero-point and 300 K vibrations. The sheet is cut from the 2H crystal, as r²SCAN+rVV10 relaxes that. Its edges are the free sheet's in HSE06, each moved as spin–orbit coupling moves r²SCAN's. The code is our DFT code, but for the crystal, the spin–orbit shifts and the glass's ε∞, which are VASP's.", "check_against_measurements": {"summary": "This method failed its check, against 20 barriers for holes by photoemission on MoS₂ and WS₂ of one or more layers. A change of insulator was 1.31 eV off (root mean square), where 0.5 was allowed and predicting no change gives 1.28. The values were 1.0 eV off, and the worst, one each of TiO₂ and ZnO, 2.5 eV. Three changes of channel on silica were 0.95 eV off, against 0.57. Six conduction edges by internal photoemission were from 0.4 eV too low to 1.4 eV too high. These figures are from before hydrogen was tethered to the anions in the melt. The channel's gap, which the barrier for electrons subtracts, is unchecked, as are the density, the permittivity and the bonds.", "properties": {}}, "caveats": ["The barriers rest on the dipoles of the film's faces, which the potential and the assumed amount of hydrogen set, and the standard errors leave that out. The potential feels no long-range field, and nothing keeps a film unpolarised. So a stack's barriers are for the film's middle, between faces whose own can differ by 2 eV. An insulator that is grown on a sheet may meet it quite differently, and its screening of the sheet's gap isn't included.", "A stack has a gap if r²SCAN gives it over 0.3 eV at its one k-point. The others are averaged in, and the mean is unsound if they are the majority.", "By our own rule, a cell is partly crystallised if its cations' strongest Bragg peak is over half a perfect crystal's. Glassy ones have 0.15 to 0.4 of it, and some lie between.", "The hybrid's gaps of these glasses can miss those of real films by about 2 eV either way. Silica's is 9.9 eV against a measured 8.9 (Afanas'ev and Stesmans, 2000).", "The quick quench leaves defects in some films, such as molecules of water, or silicon with under four anions."], "this_stack": {"electron_barrier_ev": 2.271, "hole_barrier_ev": 0.294, "r2scan_gap_at_one_k_point_ev": 0.269}, "mean_of_all_stacks": {"electron_barrier_ev": 1.327, "hole_barrier_ev": 1.237, "percent_with_a_gap": 93.75}, "partly_crystallised": false, "strongest_bragg_peak_of_the_cations": 0.163, "closest_pair_across_without_hydrogen": {"atoms": "Se–Al", "angstrom": 2.77}, "hydrogens_on_no_anion": 0, "oxygens_with_two_or_more_hydrogens": 0, "quench_ps": 14.4, "structure_from_learned_potential": {"lattice_angstrom": [[11.46, 0.0, 0.0], [-5.73, 9.924, 0.0], [0.0, 0.0, 26.058]], "sites_fractional": [["Mo", 0.2045, 0.6323, 0.0583], ["Se", 0.8709, 0.2979, 0.9954], ["Se", 0.8668, 0.2975, 0.1188], ["Mo", 0.3667, 0.9636, 0.0574], ["Se", 0.0382, 0.6343, 0.9942], ["Se", 0.0377, 0.632, 0.1203], ["Mo", 0.2033, 0.132, 0.0597], ["Se", 0.8695, 0.7998, 0.9954], ["Se", 0.8712, 0.7986, 0.1224], ["Mo", 0.3697, 0.4658, 0.0602], ["Se", 0.0348, 0.1294, 0.997], ["Se", 0.0363, 0.1327, 0.1235], ["Mo", 0.5362, 0.7998, 0.0596], ["Se", 0.205, 0.465, 0.9955], ["Se", 0.2019, 0.4657, 0.1229], ["Mo", 0.5366, 0.2986, 0.0578], ["Se", 0.2014, 0.967, 0.9944], ["Se", 0.2033, 0.9654, 0.1223], ["Mo", 0.7043, 0.6335, 0.0589], ["Se", 0.3684, 0.2997, 0.9957], ["Se", 0.3737, 0.2999, 0.1225], ["Mo", 0.8683, 0.9647, 0.0599], ["Se", 0.5357, 0.6322, 0.9963], ["Se", 0.539, 0.6335, 0.1234], ["Mo", 0.6995, 0.1288, 0.0578], ["Se", 0.3704, 0.7978, 0.9946], ["Se", 0.3685, 0.7999, 0.1219], ["Mo", 0.8703, 0.4676, 0.057], ["Se", 0.5342, 0.1306, 0.9942], ["Se", 0.5335, 0.1295, 0.1206], ["Mo", 0.0374, 0.8001, 0.0583], ["Se", 0.7026, 0.4675, 0.9941], ["Se", 0.7048, 0.4661, 0.1204], ["Mo", 0.0387, 0.2991, 0.0589], ["Se", 0.7021, 0.9631, 0.9953], ["Se", 0.7017, 0.967, 0.1231], ["Al", 0.7778, 0.6412, 0.4924], ["Al", 0.6481, 0.4617, 0.3248], ["N", 0.2132, 0.5875, 0.4117], ["N", 0.5198, 0.6742, 0.4185], ["Al", 0.2909, 0.0241, 0.7553], ["Al", 0.0219, 0.5423, 0.8146], ["Al", 0.9904, 0.3792, 0.5381], ["Al", 0.3744, 0.9795, 0.4595], ["Al", 0.7341, 0.795, 0.8322], ["Al", 0.776, 0.335, 0.8256], ["N", 0.4351, 0.6588, 0.2543], ["Al", 0.4974, 0.8555, 0.5119], ["Al", 0.0293, 0.8053, 0.8164], ["Al", 0.52, 0.6153, 0.7656], ["Al", 0.2223, 0.764, 0.7399], ["Al", 0.4752, 0.5988, 0.4852], ["Al", 0.9946, 0.1442, 0.3423], ["N", 0.9302, 0.2066, 0.5153], ["N", 0.7733, 0.6498, 0.3278], ["N", 0.0956, 0.238, 0.2872], ["Al", 0.5385, 0.449, 0.6789], ["N", 0.8636, 0.203, 0.3267], ["N", 0.2031, 0.2006, 0.5007], ["N", 0.3263, 0.4544, 0.3443], ["N", 0.1288, 0.2028, 0.8757], ["O", 0.8284, 0.9091, 0.8787], ["Al", 0.8204, 0.3219, 0.3628], ["Al", 0.3904, 0.9213, 0.303], ["Al", 0.6666, 0.7619, 0.5738], ["N", 0.6655, 0.8751, 0.3429], ["N", 0.5567, 0.4936, 0.7997], ["Al", 0.3883, 0.7218, 0.3996], ["O", 0.8754, 0.1157, 0.7062], ["Al", 0.989, 0.5476, 0.6336], ["N", 0.6604, 0.6267, 0.7097], ["N", 0.3855, 0.9078, 0.7688], ["N", 0.1093, 0.5784, 0.7496], ["N", 0.6187, 0.485, 0.6138], ["Al", 0.764, 0.6149, 0.6464], ["O", 0.3829, 0.6186, 0.7277], ["N", 0.3693, 0.7647, 0.3331], ["Al", 0.961, 0.871, 0.5848], ["N", 0.7957, 0.7784, 0.619], ["O", 0.6069, 0.0923, 0.6917], ["N", 0.8784, 0.4476, 0.5773], ["N", 0.1088, 0.4924, 0.3191], ["N", 0.197, 0.3671, 0.7792], ["N", 0.1393, 0.6693, 0.5912], ["N", 0.3279, 0.1867, 0.7865], ["Al", 0.7867, 0.2998, 0.6186], ["O", 0.4405, 0.4383, 0.4607], ["N", 0.9475, 0.747, 0.532], ["N", 0.6116, 0.8551, 0.6695], ["Al", 0.534, 0.142, 0.8701], ["O", 0.9136, 0.5191, 0.3897], ["Al", 0.2056, 0.4899, 0.7352], ["Al", 0.3013, 0.5823, 0.3034], ["Al", 0.9722, 0.0559, 0.7358], ["Al", 0.1975, 0.6491, 0.4743], ["O", 0.4766, 0.2599, 0.5323], ["N", 0.0662, 0.2406, 0.4057], ["Al", 0.5263, 0.8117, 0.2934], ["Al", 0.2566, 0.1399, 0.8528], ["Al", 0.0084, 0.8219, 0.6959], ["Al", 0.9036, 0.1888, 0.4446], ["Al", 0.9614, 0.2709, 0.6709], ["N", 0.2236, 0.2165, 0.6065], ["N", 0.6316, 0.2771, 0.2181], ["Al", 0.4164, 0.1934, 0.3708], ["N", 0.076, 0.7623, 0.3475], ["Al", 0.1018, 0.6158, 0.3649], ["Al", 0.2168, 0.0888, 0.6531], ["N", 0.6499, 0.8956, 0.5457], ["Al", 0.5862, 0.1726, 0.2774], ["O", 0.362, 0.3805, 0.6883], ["Al", 0.266, 0.2889, 0.3034], ["O", 0.8422, 0.7369, 0.806], ["Al", 0.5633, 0.6336, 0.2305], ["N", 0.9214, 0.6359, 0.678], ["Al", 0.5453, 0.2099, 0.6754], ["Al", 0.9865, 0.0291, 0.8604], ["O", 0.3627, 0.5854, 0.6239], ["N", 0.6109, 0.5072, 0.2484], ["O", 0.3867, 0.1409, 0.8869], ["N", 0.3476, 0.2414, 0.2519], ["N", 0.069, 0.6908, 0.8512], ["N", 0.5738, 0.9979, 0.2775], ["Al", 0.8997, 0.6687, 0.3755], ["Al", 0.5057, 0.8837, 0.8104], ["O", 0.1365, 0.1257, 0.7099], ["N", 0.2136, 0.8181, 0.4678], ["N", 0.9358, 0.9582, 0.3502], ["Al", 0.287, 0.0635, 0.2645], ["N", 0.931, 0.6279, 0.2418], ["Al", 0.2518, 0.5862, 0.5748], ["O", 0.3131, 0.0266, 0.5793], ["Al", 0.516, 0.3191, 0.7811], ["N", 0.3189, 0.8057, 0.6694], ["Al", 0.5111, 0.3353, 0.224], ["Al", 0.4379, 0.9635, 0.7012], ["Al", 0.2634, 0.2765, 0.7436], ["Al", 0.2234, 0.8517, 0.6177], ["Al", 0.7186, 0.0433, 0.3173], ["Al", 0.6427, 0.3896, 0.5634], ["Al", 0.463, 0.4956, 0.3927], ["N", 0.5471, 0.9901, 0.8658], ["Al", 0.0892, 0.2101, 0.5474], ["Al", 0.1026, 0.9593, 0.3557], ["N", 0.1228, 0.8561, 0.7515], ["O", 0.9548, 0.0107, 0.5568], ["Al", 0.2532, 0.3845, 0.6313], ["Al", 0.787, 0.6503, 0.256], ["N", 0.9008, 0.3888, 0.6754], ["Al", 0.4851, 0.114, 0.5615], ["N", 0.5311, 0.3832, 0.3768], ["O", 0.8953, 0.8872, 0.7155], ["Al", 0.6426, 0.8643, 0.4153], ["O", 0.4927, 0.8803, 0.4377], ["Al", 0.9947, 0.6164, 0.5435], ["Al", 0.173, 0.164, 0.434], ["Al", 0.7171, 0.0389, 0.6675], ["N", 0.8087, 0.2722, 0.4282], ["Al", 0.0637, 0.2772, 0.8228], ["O", 0.9278, 0.3664, 0.2319], ["O", 0.9552, 0.3583, 0.8307], ["Al", 0.4278, 0.7221, 0.6698], ["N", 0.3596, 0.6677, 0.5149], ["Al", 0.1675, 0.4193, 0.3798], ["Al", 0.8202, 0.0201, 0.523], ["O", 0.0992, 0.9684, 0.8467], ["Al", 0.728, 0.5697, 0.772], ["Al", 0.732, 0.7999, 0.684], ["Al", 0.0592, 0.832, 0.469], ["N", 0.1401, 0.3983, 0.5737], ["N", 0.805, 0.9832, 0.4482], ["N", 0.095, 0.9061, 0.6355], ["N", 0.7243, 0.3499, 0.3121], ["O", 0.8288, 0.1692, 0.6221], ["N", 0.7084, 0.4511, 0.49], ["O", 0.4745, 0.9967, 0.5168], ["Al", 0.523, 0.3304, 0.4602], ["N", 0.7415, 0.7851, 0.2469], ["Al", 0.8522, 0.4331, 0.4564], ["O", 0.5995, 0.2376, 0.8111], ["O", 0.1352, 0.3777, 0.6791], ["N", 0.0927, 0.9794, 0.4292], ["N", 0.8718, 0.7369, 0.4346], ["O", 0.1188, 0.959, 0.2857], ["O", 0.2428, 0.1642, 0.3602], ["N", 0.8432, 0.4927, 0.7878], ["O", 0.9666, 0.0985, 0.8005], ["N", 0.5868, 0.7795, 0.8007], ["Al", 0.9105, 0.9165, 0.4215], ["O", 0.7117, 0.2819, 0.8904], ["N", 0.0203, 0.5215, 0.4921], ["Al", 0.9207, 0.5076, 0.7249], ["N", 0.3614, 0.0767, 0.6879], ["N", 0.6097, 0.2297, 0.6061], ["N", 0.4234, 0.1478, 0.4367], ["Al", 0.0103, 0.3312, 0.2841], ["O", 0.6345, 0.6536, 0.5192], ["N", 0.5926, 0.3513, 0.7164], ["Al", 0.7841, 0.821, 0.3208], ["Al", 0.298, 0.1814, 0.55], ["Al", 0.0897, 0.7863, 0.2767], ["N", 0.4198, 0.0913, 0.3159], ["Al", 0.7962, 0.4062, 0.2464], ["N", 0.2657, 0.8799, 0.248], ["H", 0.2939, 0.8475, 0.2165], ["H", 0.96, 0.6344, 0.2043], ["H", 0.9099, 0.3161, 0.1999], ["H", 0.7881, 0.8643, 0.2224], ["H", 0.7655, 0.2832, 0.9193], ["H", 0.1398, 0.7314, 0.8792], ["H", 0.1537, 0.2469, 0.9108], ["H", 0.605, 0.978, 0.8923]]}, "structure_after_r2scan": {"lattice_angstrom": [[11.46, 0.0, 0.0], [-5.73, 9.924, 0.0], [0.0, 0.0, 26.058]], "sites_fractional": [["Mo", 0.238, 0.6216, 0.0581], ["Se", 0.9049, 0.2878, 0.9939], ["Se", 0.9029, 0.2863, 0.1184], ["Mo", 0.4025, 0.9549, 0.0573], ["Se", 0.0727, 0.6243, 0.9937], ["Se", 0.0717, 0.6219, 0.1212], ["Mo", 0.2386, 0.1224, 0.0593], ["Se", 0.9033, 0.7891, 0.9947], ["Se", 0.9058, 0.7903, 0.1229], ["Mo", 0.4042, 0.4567, 0.06], ["Se", 0.0706, 0.1182, 0.996], ["Se", 0.0714, 0.1227, 0.1232], ["Mo", 0.57, 0.7905, 0.0594], ["Se", 0.2403, 0.4556, 0.9945], ["Se", 0.2355, 0.4547, 0.123], ["Mo", 0.5732, 0.2895, 0.058], ["Se", 0.236, 0.9565, 0.994], ["Se", 0.2375, 0.9553, 0.1221], ["Mo", 0.7387, 0.6236, 0.0593], ["Se", 0.4046, 0.291, 0.9955], ["Se", 0.4094, 0.2911, 0.1226], ["Mo", 0.9029, 0.9551, 0.0593], ["Se", 0.5707, 0.6231, 0.9961], ["Se", 0.5712, 0.6251, 0.1239], ["Mo", 0.7338, 0.1192, 0.0571], ["Se", 0.4045, 0.7884, 0.9941], ["Se", 0.402, 0.79, 0.1224], ["Mo", 0.9052, 0.4574, 0.0569], ["Se", 0.5676, 0.121, 0.9939], ["Se", 0.5695, 0.1208, 0.1218], ["Mo", 0.0708, 0.7895, 0.0582], ["Se", 0.7379, 0.459, 0.9941], ["Se", 0.7408, 0.4559, 0.1215], ["Mo", 0.0734, 0.2883, 0.0578], ["Se", 0.7359, 0.9531, 0.9945], ["Se", 0.7366, 0.9578, 0.1228], ["Al", 0.77, 0.6425, 0.492], ["Al", 0.6402, 0.4626, 0.3235], ["N", 0.2036, 0.5884, 0.4113], ["N", 0.51, 0.6751, 0.4181], ["Al", 0.2834, 0.0272, 0.7554], ["Al", 0.0159, 0.5458, 0.8147], ["Al", 0.9809, 0.3809, 0.5386], ["Al", 0.3716, 0.9804, 0.4588], ["Al", 0.7303, 0.8019, 0.833], ["Al", 0.771, 0.3393, 0.826], ["N", 0.4299, 0.6598, 0.2536], ["Al", 0.4885, 0.8558, 0.5125], ["Al", 0.0237, 0.8088, 0.817], ["Al", 0.5146, 0.6192, 0.766], ["Al", 0.2149, 0.7662, 0.7399], ["Al", 0.4671, 0.5998, 0.4849], ["Al", 0.987, 0.146, 0.342], ["N", 0.9208, 0.2087, 0.5152], ["N", 0.7665, 0.6509, 0.3268], ["N", 0.0874, 0.2396, 0.2864], ["Al", 0.5309, 0.4517, 0.6795], ["N", 0.8548, 0.2037, 0.3262], ["N", 0.1955, 0.2047, 0.501], ["N", 0.3181, 0.4559, 0.3438], ["N", 0.1238, 0.207, 0.8761], ["O", 0.8247, 0.9143, 0.8802], ["Al", 0.8117, 0.3241, 0.3622], ["Al", 0.3826, 0.9221, 0.3035], ["Al", 0.6593, 0.7617, 0.5733], ["N", 0.6573, 0.8747, 0.3426], ["N", 0.5508, 0.4974, 0.8007], ["Al", 0.3788, 0.7223, 0.3993], ["O", 0.868, 0.1189, 0.7071], ["Al", 0.981, 0.5497, 0.6338], ["N", 0.6539, 0.6293, 0.7107], ["N", 0.3778, 0.9105, 0.7692], ["N", 0.1024, 0.5813, 0.7501], ["N", 0.6105, 0.4883, 0.6143], ["Al", 0.7565, 0.6175, 0.647], ["O", 0.3766, 0.6222, 0.7287], ["N", 0.3617, 0.7645, 0.3324], ["Al", 0.9532, 0.8731, 0.5849], ["N", 0.7874, 0.7807, 0.6194], ["O", 0.5988, 0.0953, 0.6924], ["N", 0.8687, 0.45, 0.5775], ["N", 0.1009, 0.4939, 0.3186], ["N", 0.1921, 0.3711, 0.7801], ["N", 0.1303, 0.6706, 0.5913], ["N", 0.3221, 0.1901, 0.7872], ["Al", 0.7786, 0.3025, 0.6193], ["O", 0.434, 0.44, 0.46], ["N", 0.9395, 0.7492, 0.5316], ["N", 0.6037, 0.858, 0.6709], ["Al", 0.5298, 0.1446, 0.8697], ["O", 0.9048, 0.5194, 0.3888], ["Al", 0.1991, 0.4926, 0.7358], ["Al", 0.2935, 0.5828, 0.3028], ["Al", 0.9651, 0.0583, 0.7359], ["Al", 0.1886, 0.6508, 0.4742], ["O", 0.4686, 0.2625, 0.5325], ["N", 0.0573, 0.2419, 0.4053], ["Al", 0.5182, 0.8127, 0.2933], ["Al", 0.2527, 0.1431, 0.8535], ["Al", 0.0008, 0.8245, 0.6963], ["Al", 0.8944, 0.1904, 0.4443], ["Al", 0.9535, 0.2733, 0.6713], ["N", 0.2163, 0.2197, 0.6068], ["N", 0.6208, 0.2727, 0.2172], ["Al", 0.4093, 0.1955, 0.371], ["N", 0.0682, 0.7635, 0.3475], ["Al", 0.0922, 0.616, 0.3645], ["Al", 0.2093, 0.0911, 0.6531], ["N", 0.6422, 0.8956, 0.5454], ["Al", 0.578, 0.1723, 0.2779], ["O", 0.3545, 0.3835, 0.689], ["Al", 0.2576, 0.29, 0.3036], ["O", 0.8369, 0.7412, 0.8075], ["Al", 0.5598, 0.6347, 0.2316], ["N", 0.9144, 0.6389, 0.6784], ["Al", 0.5365, 0.2116, 0.6755], ["Al", 0.9826, 0.0332, 0.8607], ["O", 0.3536, 0.5871, 0.6244], ["N", 0.607, 0.5067, 0.2473], ["O", 0.383, 0.1436, 0.8883], ["N", 0.3387, 0.2423, 0.2511], ["N", 0.0604, 0.6923, 0.8528], ["N", 0.5663, 0.9986, 0.2778], ["Al", 0.8915, 0.6696, 0.3751], ["Al", 0.5012, 0.8876, 0.8094], ["O", 0.1298, 0.1278, 0.7106], ["N", 0.2069, 0.821, 0.4672], ["N", 0.9285, 0.9609, 0.3494], ["Al", 0.2799, 0.0649, 0.2648], ["N", 0.9278, 0.6299, 0.2411], ["Al", 0.2429, 0.5874, 0.5751], ["O", 0.3046, 0.0295, 0.5792], ["Al", 0.5098, 0.3236, 0.7816], ["N", 0.3106, 0.8077, 0.6697], ["Al", 0.5022, 0.3338, 0.2231], ["Al", 0.4305, 0.9655, 0.7014], ["Al", 0.2563, 0.2792, 0.744], ["Al", 0.2146, 0.8533, 0.6178], ["Al", 0.7113, 0.0434, 0.3174], ["Al", 0.6362, 0.3926, 0.5641], ["Al", 0.4547, 0.4965, 0.3922], ["N", 0.5447, 0.9942, 0.8652], ["Al", 0.0799, 0.2121, 0.5477], ["Al", 0.0956, 0.9629, 0.3555], ["N", 0.1156, 0.8586, 0.752], ["O", 0.9469, 0.0131, 0.557], ["Al", 0.245, 0.3869, 0.632], ["Al", 0.7838, 0.6519, 0.2555], ["N", 0.8936, 0.392, 0.6757], ["Al", 0.4767, 0.1164, 0.5615], ["N", 0.5225, 0.3851, 0.3751], ["O", 0.8878, 0.8897, 0.7158], ["Al", 0.6335, 0.8648, 0.4154], ["O", 0.4822, 0.8818, 0.4373], ["Al", 0.986, 0.6185, 0.5435], ["Al", 0.1622, 0.1657, 0.4348], ["Al", 0.7092, 0.0419, 0.6686], ["N", 0.7988, 0.2729, 0.4275], ["Al", 0.0579, 0.2807, 0.8229], ["O", 0.9189, 0.3672, 0.2309], ["O", 0.9487, 0.3611, 0.8309], ["Al", 0.4204, 0.7244, 0.6705], ["N", 0.3504, 0.6679, 0.5147], ["Al", 0.1589, 0.4206, 0.3794], ["Al", 0.812, 0.0217, 0.5229], ["O", 0.0954, 0.9722, 0.848], ["Al", 0.7229, 0.5749, 0.7733], ["Al", 0.7243, 0.8026, 0.6844], ["Al", 0.0522, 0.8345, 0.4687], ["N", 0.1298, 0.3994, 0.5746], ["N", 0.7967, 0.9852, 0.4478], ["N", 0.087, 0.9083, 0.6358], ["N", 0.7156, 0.3499, 0.3107], ["O", 0.8201, 0.1718, 0.623], ["N", 0.7004, 0.452, 0.49], ["O", 0.4682, 0.9984, 0.5174], ["Al", 0.5143, 0.3305, 0.4616], ["N", 0.7375, 0.7858, 0.2461], ["Al", 0.843, 0.4338, 0.4563], ["O", 0.5949, 0.2446, 0.8122], ["O", 0.1272, 0.3793, 0.6802], ["N", 0.0841, 0.9817, 0.4289], ["N", 0.8634, 0.7382, 0.434], ["O", 0.1121, 0.9598, 0.2856], ["O", 0.2353, 0.1654, 0.3598], ["N", 0.8377, 0.4971, 0.7886], ["O", 0.9613, 0.1012, 0.801], ["N", 0.5819, 0.7828, 0.8017], ["Al", 0.902, 0.9181, 0.4209], ["O", 0.7103, 0.282, 0.8911], ["N", 0.0112, 0.5228, 0.4921], ["Al", 0.9137, 0.5111, 0.7252], ["N", 0.3533, 0.0781, 0.688], ["N", 0.6014, 0.2321, 0.6063], ["N", 0.4213, 0.1498, 0.4364], ["Al", 0.0017, 0.3327, 0.2838], ["O", 0.627, 0.6542, 0.5186], ["N", 0.5834, 0.3521, 0.7166], ["Al", 0.7777, 0.8225, 0.3203], ["Al", 0.2896, 0.184, 0.5503], ["Al", 0.0837, 0.7882, 0.2767], ["N", 0.4118, 0.0924, 0.3159], ["Al", 0.786, 0.4046, 0.2448], ["N", 0.2596, 0.8818, 0.2481], ["H", 0.2914, 0.8482, 0.2181], ["H", 0.9576, 0.6356, 0.2038], ["H", 0.9031, 0.3142, 0.1997], ["H", 0.7813, 0.8654, 0.2217], ["H", 0.7663, 0.2731, 0.9166], ["H", 0.1399, 0.7382, 0.8771], ["H", 0.1502, 0.2554, 0.9103], ["H", 0.6118, 0.9879, 0.8888]]}, "definitions": "The barrier for holes is the channel's valence edge less the insulator's, and that for electrons is the insulator's conduction edge less the channel's. By our own rule, the glass's valence edge passes over one filled level for every 20 anions, which in oxides usually puts it 0.2 to 0.7 eV under the highest, and with nitrogen can put it further. Its conduction edge passes over up to as many empty levels that are spread over fewer than ten atoms.", "run_times": ["r²SCAN and HSE06 on the channel in our DFT code, 2 runs (3 to 12 atoms): 10 to 58 s each on 16 vCPUs (AMD EPYC).", "melt, quench and vibrations of the glass with PET-MAD, 6 runs (135 atoms): 2,981 to 3,969 s each on 4 vCPUs (AMD EPYC).", "r²SCAN relaxation of the glass in our DFT code, 6 runs (135 atoms): 101 to 313 s each on 16 vCPUs (AMD EPYC, Intel Xeon).", "levels of the glass in our DFT code, once with HSE06 and twice with dielectric-dependent PBE0, 6 runs (135 atoms): 125 to 267 s each on 16 vCPUs (AMD EPYC).", "melt and quench of the film with PET-MAD, 16 runs (176 atoms): 951 to 3,625 s each on 4 vCPUs (AMD EPYC, Intel Xeon).", "relaxation of the sheet on the film with PET-MAD and D3, 16 runs (212 atoms): 435 to 797 s each on 4 vCPUs (AMD EPYC).", "r²SCAN+rVV10 relaxation of the stack in our DFT code, 16 runs (212 atoms): 73 to 247 s each on 16 vCPUs (AMD EPYC, Intel Xeon)."]}